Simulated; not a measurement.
{"formula": "Ca3Al2O6", "space_group": "I4/mmm", "property": "point defect", "of": {"defect": "O vacancy", "site": ["O", "8g", 0, 0.5, 0.0832]}, "method": {"name": "HSE06 supercell at one k-point, with the atoms held where r²SCAN left them after a search in PBEsol, and corrected for its size", "program": "VASP 6.6.1, with our DFT code for the band gap and the permittivities, and pydefect 0.10.1 for the correction", "known_error": "Seven anion vacancies' levels were 0.5 eV from measured ones on average."}, "notes": ["The remaining notes are on the crystal's structure and ground state.", "The gap in r²SCAN is typically 20 to 30% too narrow, by our tests."], "caution": "Some of these results are doubtful; see the notes after them.", "structure": {"cell": {"a": 3.655, "c": 18.892}, "sites": [["Ca", "2a", 0, 0, 0], ["Ca", "4e", 0, 0, 0.1829], ["Al", "4e", 0, 0, 0.3975], ["O", "4e", 0, 0, 0.3031], ["O", "8g", 0, 0.5, 0.0832]], "relaxed_in": "r²SCAN", "starting_structure": "a calculated one from the Open Quantum Materials Database"}, "values": {"host_band_gap_eV": 4.21, "stable_charges": [2, 1, 0, -1, -2], "transition_levels": [{"charges": "+2/+1", "above_valence_band_eV": 2.92, "below_conduction_band_eV": 1.29}, {"charges": "+1/0", "above_valence_band_eV": 3.04, "below_conduction_band_eV": 1.17}, {"charges": "0/-1", "above_valence_band_eV": 3.61, "below_conduction_band_eV": 0.59}, {"charges": "-1/-2", "above_valence_band_eV": 4.07, "below_conduction_band_eV": 0.13}]}, "ground_state": {"method": "r²SCAN", "program": "our DFT code", "energy_above_hull_meV_per_atom": 42, "magnetic_order": "none"}, "notes_on_the_results": {"notes": ["Charges from +2 to −2 were calculated, in a supercell of 99 atoms whose images lie 11.0 Å apart. There, at one mean-value k-point, away from Γ, VASP relaxed 13 defect structures with PBEsol, and then, with r²SCAN, the best at each charge that the defect held. A relaxation stops, often at its first step in the second functional, once it is predicted to gain under 4 meV more in the first or 8 meV in the second, and that gain is counted. One that runs out of steps may have up to 50 meV left. The size correction (after Kumagai and Oba) uses a static permittivity of 12.1 to 17.3 by axis. Of two sites it is on the one that is lowest at a charge of +2, by 1.71 eV in PBEsol. Its other charges were started only there, and on another site its levels may differ.", "VASP then ran HSE06 on five of the defect's structures and on the perfect cell, with the atoms held. Those are the states that were stable in r²SCAN or might become so, and the hybrid hasn't tested any other charge. The valence-band top is the perfect cell's highest level, moved by r²SCAN's step from its k-point to the true top, and the gap of 4.2 eV is HSE06's by our DFT code.", "As the Fermi level rises through the gap, the defect's charge goes from +2 to +1, then 0, then −1, then −2. (+2/+1) lies 2.92 eV above the valence-band top and 1.29 eV below the conduction-band bottom. (+1/0) lies 3.04 eV above the valence-band top and 1.17 eV below the conduction-band bottom. (0/−1) lies 3.61 eV above the valence-band top and 0.59 eV below the conduction-band bottom. (−1/−2) lies 4.07 eV above the valence-band top and 0.13 eV below the conduction-band bottom.", "Counting from the valence-band top, the study from r²SCAN's energies, in the same gap, has (+2/+1) at 2.84 eV; (+1/0) at 3.08 eV; (0/−1) at 3.53 eV; (−1/−2) at 4.11 eV.", "At a charge of +2, its 2 nearest Al (at first 1.86 Å away) move about 0.25 Å outwards. At a charge of +1, with one unpaired electron, its 2 nearest Al (at first 1.86 Å away) move about 0.1 Å outwards. At a charge of 0, its 2 nearest Al (at first 1.86 Å away) move by under 0.05 Å on average. At a charge of −1, with one unpaired electron, its 2 nearest Al (at first 1.86 Å away) move by under 0.05 Å on average. At a charge of −2, its 2 nearest Al (at first 1.86 Å away) move by under 0.05 Å on average.", "That near the conduction-band bottom, and at so high a charge, (−1/−2) may not lie in the gap at all, given the error of the correction for the cell's size.", "The charge +1 is stable by only 0.06 eV, which is within this method's error, so it may not be stable at all. HSE06 often makes so wide a gap too narrow, by a few tenths of an eV or, in the widest, by over 2 eV, so levels may lie further from one edge or both than is given, and one just inside the true gap may be missed."]}, "run_times": {"this_property": ["Our DFT code, r²SCAN single point (11 atoms, 100 k-points): 6 s on 4 vCPUs (Intel Xeon Platinum 8488C).", "Our DFT code, HSE06 single point with band energies (11 atoms, 49 k-points, bands at 1 k-point): 10 s on 16 vCPUs (AMD EPYC).", "Our DFT code, r²SCAN single point with band energies (11 atoms, 144 k-points, bands at 4 k-points): 5 s on 4 vCPUs (Intel Xeon 6975P-C).", "Our DFT code, r²SCAN DFPT Γ-point phonons, permittivity and Born charges with their ground state (11 atoms, 100 k-points, further k-points of its own for the field's response): 15 s on 16 vCPUs (AMD EPYC).", "pydefect, finite-size charge corrections, 18 runs: 2 to 3 s each on 4 vCPUs, summing to 40 s.", "Its runs, timed or not, include those on the perfect crystal, and the semilocal search for the defect's structures."]}}